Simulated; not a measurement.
{"fragment": "CH3C(C)C(CH2)(CH3)O", "formula": "C6H8O", "face": "Ru(0001)", "about": "Part of a network of reactions for the thermal atomic layer deposition of Ru on itself. The slab was cut from the crystal at rev-vdW-DF2's lattice (a = 2.711, c = 4.276 Å), and is 6.4 Å thick, with its lowest 50% of atoms held. In rev-vdW-DF2's tests of this slab with Cl, CO and an adatom, a finer k-mesh than the energies' moved an energy of adsorption by up to 0.01 eV (0.5%), a wider cell (where the site was the same) by 0.01 eV (0.6%), and more held layers by 0.07 eV (3.3%), where the percentages are of those energies' mean size.", "method": "Plane-wave PAW DFT. rev-vdW-DF2 made the structures and vibrations, from starts that learned potentials proposed, and r²SCAN+rVV10, optB88-vdW and RPBE are single points on those structures. optB88-vdW is close kin to rev-vdW-DF2, so their agreement shows little, and RPBE has no dispersion, so it binds large fragments too weakly. A star marks what is adsorbed. Each fragment is alone in its cell on a clean face, where a film that grows is crowded and rough. Energies are electronic, with no zero-point energy unless they say so. The slab is Ru64, with its lowest 32 atoms held, in a cell of 1.02 nm² by 25 Å, with a dipole correction. Its k-mesh is 2×2 shifted for structures and 3×3 shifted for energies, which are extrapolated from a Gaussian smearing of 0.2 eV. Each energy had a search for lower electronic states. rev-vdW-DF2's also tested for a magnet, and the other methods have spin only where it found one. Free molecules and solids were relaxed in rev-vdW-DF2 too, in cells and meshes of their own, and each method has one cutoff for them and the slab. Atoms count as bonded within 1.22 times the sum of their covalent radii plus 0.1 Å, and hollows of different stacking aren't told apart. Wavenumbers are with the slab held still, so by the reduced mass the stretch of a bond to one of its atoms is too low, by up to about half where that atom is much the lighter.", "search": "The learned potential PET-MAD relaxed 112 starts, which were made by docking it at random sites. It then tried 96 changes to the lowest. Another learned potential relaxed 144 more starts. DFT relaxed 5 of the proposed structures.", "known_errors": ["Against 9 binding energies of H, O and small molecules on Ru, Rh and Ir, derived from measurements, the mean absolute error was 0.33 eV (29% of the mean size) in rev-vdW-DF2, 0.49 (43%) in r²SCAN+rVV10, 0.33 (29%) in optB88-vdW and 0.29 (25%) in RPBE. In rev-vdW-DF2, all of them were too strong. RPBE's error is mostly that of NH₃ and two alkanes, which it binds too weakly or not at all. In rev-vdW-DF2, 7 differences between them of over 0.2 eV (0.61 on average) were 25% off, and 100% had the right sign. So rev-vdW-DF2 missed our pass mark (0.2 eV and 25%, with differences under 50% off and 85% right in sign). Trends between faces are barely tested. No measured case had a halogen, a precursor or a large ligand, or was on Mo or a compound.", "A random 75 early fragments were searched again, about three times as hard and from another seed. In rev-vdW-DF2 that found a state over 0.1 eV lower (3% of a mean formation energy) in 6 of them, by at most 0.8 eV. The larger ones among them had had about 50 to 65 starts on PET-MAD, where later ones have 112."], "first_starts_that_became_something_else_on_PET-MAD": {"CH3C(C)C(CH3)O* + CH2*": 11, "cyclo[C(C)(CH3)C(CH3)(O)CH2]*": 5, "cyclo[C(C(C)(CH3))(CH3)CH2O]*": 5, "CH3C(C)CH2C(CH3)O*": 2, "others": 8}, "formation_energy_eV": {"reaction": "6 CH4(g) + H2O(g) → CH3C(C)C(CH2)(CH3)O* + 9 H2(g)", "rev-vdW-DF2": 4.32, "r²SCAN+rVV10": 4.72, "optB88-vdW": 4.4, "RPBE": 7.04, "range": "2.72 eV, 53% of their mean size (0.40 eV without RPBE)", "signs": "agree"}, "in_rev-vdW-DF2": {"bonded": "C to 3 Ru; C to 1 Ru; C to 2 Ru; O to 2 Ru", "bonds_to_the_slab_Å": {"C1–Ru(s)": [1.98, 2.02, 2.09], "C2–Ru(s)": [2.25], "C8–Ru(s)": [2.16, 2.51], "O15–Ru(s)": [2.07, 2.12]}, "own_bonds_Å": {"C1–C2": 1.42, "C2–C3": 1.51, "C2–C7": 1.53, "C7–C8": 1.55, "C7–C11": 1.52, "C7–O15": 1.5}, "bader_charge_e": -1.18, "bader_charges_e": {"C1": -0.49, "C2": -0.08, "C3": 0.03, "C7": 0.4, "C8": -0.24, "C11": 0.03, "O15": -0.91}, "work_function_eV": {"clean": 5.3, "with_it": 4.39}, "d_band_centre_of_the_bonded_atoms_when_clean_eV": -1.46, "largest_move_of_a_slab_atom_Å": 0.15, "wavenumbers_cm-1": "97 131 139 216 229 259 278 284 312 339 436 464 500 523 533 570 605 655 689 741 875 958 996 999 1008 1080 1093 1116 1201 1310 1329 1343 1351 1410 1420 1433 1436 2661 2909 2945 2956 2968 2993 3019 3024", "poses_and_their_eV_above_it_on_the_structures_mesh": [["C to 3 Ru; C to 1 Ru; C to 2 Ru; O to 2 Ru", 0.0], ["C to 3 Ru; C to 1 Ru; C to 2 Ru; O to 1 Ru", 0.06], ["C to 3 Ru; C to 1 Ru (×2); O to 2 Ru", 0.17], ["C to 3 Ru; C to 1 Ru (×2); O to 2 Ru", 0.24], ["C to 3 Ru; C to 1 Ru; C to 2 Ru; O to 2 Ru", 0.38]], "structure_Å": "C1 0.00 0.00 1.27; C2 -0.29 1.07 2.16; C3 0.72 1.60 3.15; H4 0.64 1.06 4.11; H5 1.74 1.46 2.77; H6 0.57 2.67 3.35; C7 -1.77 1.27 2.50; C8 -2.29 2.63 1.99; H9 -3.19 2.97 2.53; H10 -1.50 3.43 2.12; C11 -2.14 0.94 3.93; H12 -1.68 1.66 4.62; H13 -3.23 1.00 4.05; H14 -1.80 -0.08 4.19; O15 -2.53 0.31 1.62; Ru(s) 1.38 -0.77 0.08; Ru(s) -0.04 1.66 0.00; Ru(s) -1.48 -0.76 0.13; Ru(s) -1.42 3.95 0.04; Ru(s) -2.81 1.70 0.11"}, "run_times": ["a search for a fragment's poses with the learned potential PET-MAD (79 atoms): 441 s on 16 vCPUs (AMD EPYC).", "relaxations with a learned potential, and not DFT (79 atoms): 19 s on one shared H100.", "rev-vdW-DF2 relaxation of a slab, 6 runs (64 to 79 atoms): 29 to 128 s each on 16 vCPUs (AMD EPYC).", "rev-vdW-DF2 single point on a slab, with a search for lower electronic states, 4 runs (64 to 79 atoms): 18 to 319 s each on 16 vCPUs (AMD EPYC).", "r²SCAN+rVV10 single point on a slab, with a search for lower electronic states, 2 runs (64 to 79 atoms): 115 to 131 s each on 16 vCPUs (AMD EPYC).", "optB88-vdW single point on a slab, with a search for lower electronic states, 2 runs (64 to 79 atoms): 35 to 87 s each on 16 vCPUs (AMD EPYC).", "RPBE single point on a slab, with a search for lower electronic states, 2 runs (64 to 79 atoms): 31 to 58 s each on 16 vCPUs (AMD EPYC).", "rev-vdW-DF2 force constants of an adsorbate by finite differences in the DFT code, 3 runs (79 atoms): 358 to 411 s each on 16 vCPUs (AMD EPYC)."]}